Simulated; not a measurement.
{"formula": "CsNp(SO4)2", "space_group": "P2_1/c", "property": "magnetic ground state among collinear orders", "method": {"name": "r²SCAN+U (U = 1 eV on Np)", "program": "dft", "known_error": "Our tests don't give its error for the magnetic order of a compound of Np or Pu, and it can choose the wrong order, or give one to a crystal that really has none."}, "notes": ["The moments are spins alone, and a site's is that within a sphere whose radius is about 0.4 of its atom's shortest bond.", "The values with spin–orbit coupling rest on a further run, with no atom moved and the spins started along c. All the others leave it out. A small change in an actinide's spin doesn't show that the coupling matters little.", "The moments on neptunium are the spins alone, without the orbital moment, which opposes the spin and is usually as large or larger. The real moments on neptunium, and their order, may be quite different, or they may vanish.", "With spin–orbit coupling a gap in r²SCAN+U is usually too narrow, so it needn't be nearer the real one than the gap without."], "caution": "Some of these results are doubtful; see the notes after them.", "values": {"magnetic_order": "ferromagnetic", "kind_of_order_is_decided_in_this_method": false, "net_moment_μB_per_formula_unit": 4.0, "magnetisation_T": 0.25, "site_moments_μB": {"Np": 3.56}, "with_spin_orbit": {"sizes_of_spin_moments_μB": {"Np": 3.44}, "net_spin_moment_μB_per_formula_unit": 3.89}, "without_it_on_the_same_k_points": {"sizes_of_spin_moments_μB": {"Np": 3.56}, "net_spin_moment_μB_per_formula_unit": 4.0}}, "structure": {"cell": {"a": 5.439, "b": 14.623, "c": 10.706, "beta": 119.33}, "sites": [["Cs", "4e", 0.1703, 0.259, 0.4233], ["Np", "4e", 0.4233, 0.0004, 0.7324], ["S", "4e", 0.1512, 0.5794, 0.4091], ["S", "4e", 0.1868, 0.5964, 0.9223], ["O", "4e", 0.1016, 0.1356, 0.6536], ["O", "4e", 0.1608, 0.005, 0.4311], ["O", "4e", 0.1546, 0.0979, 0.1561], ["O", "4e", 0.2015, 0.0183, 0.8915], ["O", "4e", 0.2735, 0.6326, 0.3344], ["O", "4e", 0.2886, 0.6043, 0.5626], ["O", "4e", 0.3386, 0.6326, 0.0704], ["O", "4e", 0.3415, 0.6182, 0.8452]], "relaxed_in": "r²SCAN+U (U = 1 eV on Np)", "starting_structure": "a measured one from the Crystallography Open Database"}, "ground_state": {"method": "r²SCAN+U", "program": "dft", "energy_above_hull_meV_per_atom": 0}, "notes_on_the_results": {"notes": ["The lowest orders that were compared lie within 1 meV per magnetic atom of each other, so in this method the crystal would order only below about 10 K, if at all, unless other pairs of spins couple more strongly.", "The magnetic order is undecided, since the lowest states are too close to rank with confidence. One of them has opposed spins and no net moment, and the values are for another.", "This is the lowest state found from 17 collinear starts. With the full k-points, and relaxed only where that promised a gain, the best other state, in which the share of Np–Np pairs that are opposed is none at 4.85 Å, none at 5.37 Å and half at 7.35 Å, lies within 0.1 meV per Np of it.", "The electrons with a U may settle in several states, and this is the lowest that a search found in this cell.", "The ground state's band edges weren't searched for again with spin–orbit coupling, so its gap with that may be too wide."]}}